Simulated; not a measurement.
{"formula": "BaPr2NiO5", "space_group": "Immm", "property": "effective masses", "method": {"name": "r²SCAN+U without spin–orbit coupling or phonons, as the bare bands' conductivity masses, averaged over each edge's carriers at 300 K", "program": "Our DFT code and BoltzTraP2 26.3.1", "known_error": "We have no test on magnets, whose masses depend strongly on the functional and the U."}, "notes": ["A carrier's mass is the harmonic mean over directions.", "The distance to the next band is the least at one k-point, among the states within 0.1 eV of the edge.", "Real 4f levels, which are left out, can lie within the gap, and then take the place of a band edge.", "The moments are held in their order, which a real crystal may have lost at 300 K. Another order, even of nearly the same energy, can halve or double a heavy mass.", "These masses can depend strongly on the U, and with the same U two codes differed by a quarter in one of our tests. Real carriers in such a crystal may hop as small polarons, which are left out.", "The remaining notes are on the crystal's structure and ground state.", "Pr is calculated as trivalent, with its 4f electrons held in the core, so their moment and levels are left out. Its PAW file is pslibrary's, regenerated with an added f projector that was set by agreement with VASP.", "Pr's filled 4f level can really lie above the anions' bands, and narrow the gap greatly.", "In our tests on oxides of divalent Mn or Ni, the gap in r²SCAN with a U was mostly too narrow, by up to 1.8 eV.", "r²SCAN+U can choose the wrong magnetic order, or give one to a crystal that really has none."], "values": {"electron_mass_mₑ": 0.95, "electron_masses_by_direction_mₑ": {"along c": 0.59, "along b": 0.88, "along a": 3.0}, "electron_density_of_states_mass_mₑ": 1.1, "effective_density_of_conduction_states_at_300_K_per_cm3": 2.8e+19, "distance_to_the_next_conduction_band_of_its_spin_eV": 0.87, "hole_mass_mₑ": 2.0, "hole_masses_by_direction_mₑ": {"along a": 0.86, "along c": 3.3, "along b": 17}, "hole_density_of_states_mass_mₑ": 5.5, "effective_density_of_valence_states_at_300_K_per_cm3": 3.2e+20, "distance_to_the_next_valence_band_of_its_spin_eV": 0.19}, "structure": {"cell": {"a": 3.854, "b": 5.985, "c": 11.832}, "sites": [["Ba", "2a", 0, 0, 0], ["Pr", "4j", 0.5, 0, 0.2976], ["Ni", "2c", 0.5, 0.5, 0], ["O", "2d", 0.5, 0, 0.5], ["O", "8l", 0, 0.2418, 0.3571]], "relaxed_in": "r²SCAN+U (U = 2.4 eV on Ni)", "starting_structure": "a measured one from the Crystallography Open Database"}, "ground_state": {"method": "r²SCAN+U", "program": "our DFT code", "energy_above_hull_meV_per_atom": 0, "magnetic_order_without_4f_moments": "antiferromagnetic"}, "notes_on_the_results": {"notes": ["The magnetic cell is twice as large as the crystal's primitive cell. That folds the bands, so the next band can be the same one, brought from another wavevector."]}, "run_times": {"this_property": ["Our DFT code, r²SCAN+U single point with band energies, 6 runs (18 atoms, 160 k-points, spin-polarised): from 20 s (bands at 1 k-point) to 64 s (bands at 264 k-points) on 16 vCPUs (AMD EPYC), summing to 4.8 min.", "BoltzTraP2, band interpolation and Boltzmann transport (18 atoms, 10 bands, 593 irreducible k-points): 7 s on 4 vCPUs (AMD EPYC).", "Together these used 78 vCPU-minutes."]}}